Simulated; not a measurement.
{"formula": "CuMg2AlSe4", "space_group": "I-42m", "property": "point defect", "of": {"defect": "Cu on Mg's site"}, "method": {"name": "r²SCAN supercell at one k-point, searched from several starting structures in PBEsol, corrected for its size, and set against HSE06's band edges", "program": "VASP 6.6.1, with our DFT code for the band edges and the permittivity, and pydefect 0.10.1 for the correction", "known_error": "This sort of defect wasn't checked systematically, but donors' levels deeper than 0.1 eV were 0.4 eV from measured ones on average, and anion vacancies' 0.6 eV; formation energies were 0.5 eV off for Schottky and Frenkel pairs, nearly all in halides, and a like calculation of neutral oxygen vacancies was 0.8 eV off."}, "notes": ["Charges from +1 to −3 were calculated, in a supercell of 48 atoms whose images lie 10.8 Å apart. There, at one mean-value k-point, away from Γ, VASP relaxed 15 defect structures with PBEsol, and then, with r²SCAN, the best at each charge that the defect held. A relaxation stops, often at its first step in the second functional, once it is predicted to gain under 4 meV more in the first or 8 meV in the second, and that gain is counted. One that runs out of steps may have up to 50 meV left. The size correction (after Kumagai and Oba) uses a static permittivity of 7.5 to 7.7 by axis.", "Where Cu has a partly filled d or f shell, its levels are less sure, since r²SCAN misplaces such a shell.", "Each charge's spin was chosen at a k-point that splits degenerate levels, and in PBEsol unless another came close there, so a higher one may be the true one. Only the nearest neighbours are listed, so longer bonds may be left out. HSE06 often makes so wide a gap too narrow, by a few tenths of an eV or, in the widest, by over 2 eV, so levels may lie further from one edge or both than is given, and one just inside the true gap may be missed. The edges' error also passes into the formation energies of charged states, and of those with a shallow or localised carrier.", "The remaining notes are on the crystal's structure and ground state.", "r²SCAN puts Cu's and Ag's filled d levels too high, so such a compound's gap is typically 0.6 to 1.1 eV too narrow, and can close."], "caution": "Some of these results are doubtful; see the notes after them.", "structure": {"cell": {"a": 5.767, "c": 11.493}, "sites": [["Cu", "2a", 0, 0, 0], ["Mg", "4d", 0, 0.5, 0.25], ["Al", "2b", 0, 0, 0.5], ["Se", "8i", 0.2457, 0.2457, 0.3844]], "relaxed_in": "r²SCAN", "starting_structure": "a calculated one from the Alexandria database"}, "values": {"host_band_gap_eV": 2.72, "stable_charges": [0, -1], "further_charges_may_be_stable": true, "transition_levels": [{"charges": "0/-1", "above_valence_band_eV": 1.16, "below_conduction_band_eV": 1.56}], "formation_energy_with_fermi_level_at_valence_band_top_eV": {"0": 0.3, "-1": 1.46}, "formation_energy_with_fermi_level_in_mid_gap_eV": 0.1, "growth_for_these_energies": {"favours_the_defect": "most", "chemical_potentials_from_elements_at_0_K_eV": {"Cu": -0.1, "Mg": -2.62}, "in_equilibrium_with": ["the phases into which the crystal would decompose, in its place", "solid MgSe from the Materials Project", "solid CuAlSe₂ from the Materials Project", "solid Cu₂AlSe₃ from OQMD"]}, "opposite_growth": {"chemical_potentials_from_elements_at_0_K_eV": {"Cu": 0.0, "Mg": -2.15}, "in_equilibrium_with": ["the phases into which the crystal would decompose, in its place", "elemental Cu", "solid CuAlSe₂ from the Materials Project", "solid MgAl₂Se₄ (structure by analogy)"], "adds_to_formation_energy_eV": 0.37}, "unpaired_electrons": {"0": 1, "-1": 0}, "capture_of_a_carrier": {"charge_before": 0, "captures": "electron", "zero_phonon_line_eV": 1.56, "relaxation_energy_eV": 0.13, "mean_phonon_energy_meV": null, "huang_rhys_factor": null, "classical_barrier_to_nonradiative_capture_eV": null, "emission_peak_if_radiative_eV": 1.43, "emission_width_at_300_K_eV": 0.19}}, "ground_state": {"method": "r²SCAN", "program": "our DFT code", "energy_above_hull_meV_per_atom": 18, "magnetic_order": "none"}, "notes_on_the_results": {"notes": ["Aligned by the mean electrostatic potential, HSE06's valence-band top lies 0.74 eV below r²SCAN's, and its conduction-band bottom 0.04 eV above r²SCAN's, whose gap is 1.94 eV with the supercell's settings. Unless it is said below, a deep level stays put while those edges move, so its depth changes by that edge's shift.", "It isn't clear whether one of its orbitals shifts with a band edge from r²SCAN to HSE06, which leaves its donor level (between 2.17 and 2.72 eV below the conduction-band bottom) unsettled.", "At a charge of −1, it has 4 Se at 2.45 Å, where Mg had 4 Se at 2.56 Å. At a charge of 0, with one unpaired electron and 57% of the atoms' spin on four Cu, it has 4 Se at 2.45 Å, where Mg had 4 Se at 2.56 Å. At a charge of +1, with two unpaired electrons and 56% of the atoms' spin on five Cu, it has 4 Se at 2.44 Å, where Mg had 4 Se at 2.56 Å.", "These energies put the crystal 18 meV per atom above its competing phases of other formulas, which is within the functional's error, so it is taken as level with them, which narrows the chemical potentials' range or fixes them.", "At a charge of 0 the defect can capture an electron from the conduction-band bottom, which frees 1.56 eV. The atoms then move, by 0.8 amu^½ Å in mass-weighted distance, and give 0.13 eV to phonons, so the emission peaks at 1.43 eV. Of that relaxation, 0.09 eV is the correction for the cell's size, mostly for the ions' polarisation beyond it. The motion and its forces are only those within the cell. They relax too little within the cell for the phonons' energy to be told from noise, but by a classical estimate the band is 0.19 eV wide at half its height at 300 K. As it came, that energy is 37 meV, for a Huang–Rhys factor of 3.4, which is only for information. The two states' parabolas cross 4.1 eV up, which is the classical barrier to capture without light. Any error in HSE06's gap passes into these energies. This isn't the light of a transition within Cu's own d or f shells, which wasn't calculated. With so little relaxation the barrier can't be told from noise either. In our tests in GaN, this method's emission peaks were 0.15 to 0.9 eV too low.", "The energy at a charge of +1 turns on whether one of its orbitals shifts with a band edge from r²SCAN to HSE06, so neither that nor its levels are settled. Whether a charge more positive than 0 is stable isn't known, since that turns on an energy that this method can't give.", "These numbers aren't settled, and are only for information. With the Fermi level at the valence-band top, the formation energy came out at −0.25 eV at a charge of +1. Counted from the valence-band top, the runs put the level (+1/0) at 0.55 eV.", "With the Fermi level less than 1.26 eV below the conduction-band bottom its energy is below zero, so it would form until it had pushed the Fermi level back."]}, "run_times": {"this_property": ["Our DFT code, r²SCAN single point (8 atoms, 75 k-points): 10 s on 4 vCPUs (AMD EPYC).", "Our DFT code, HSE06 single point with band energies (8 atoms, 75 k-points, bands at 2 k-points): 40 s on 16 vCPUs (AMD EPYC).", "Our DFT code, r²SCAN single point with band energies (8 atoms, 5×5×5 k-mesh, bands at 4 k-points): 11 s on 4 vCPUs (AMD EPYC).", "Our DFT code, r²SCAN DFPT Γ-point phonons, permittivity and Born charges with their ground state (8 atoms, 75 k-points, further k-points of its own for the field's response): 34 s on 16 vCPUs (AMD EPYC).", "pydefect, finite-size charge corrections, 23 runs: 2 to 3 s each on 4 vCPUs (AMD EPYC), summing to 60 s.", "Its runs, timed or not, include those on the perfect crystal, and any on an element, but not those behind its hull of competing phases."]}}